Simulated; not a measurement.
{"formula": "SmErCr2O8", "space_group": "F222", "property": "effective masses", "method": {"name": "r²SCAN+U without spin–orbit coupling or phonons, as the bare bands' conductivity masses, averaged over each edge's carriers at 300 K", "program": "Our DFT code and BoltzTraP2 26.3.1"}, "notes": ["A carrier's mass is the harmonic mean over directions.", "The distance to the next band is the least at one k-point, among the states within 0.1 eV of the edge.", "A density-of-states mass is that of one band with both spins which would hold as many carriers.", "Real 4f levels, which are left out, can lie within the gap, and then take the place of a band edge.", "The moments are held in their order, which a real crystal may have lost at 300 K. Another order, even of nearly the same energy, can halve or double a heavy mass.", "These masses can depend strongly on the U, and with the same U two codes differed by a quarter in one of our tests. Real carriers in such a crystal may hop as small polarons, which are left out.", "Coordinates of k are in the reciprocal axes of the conventional cell.", "The remaining notes are on the crystal's structure and ground state.", "Sm and Er are calculated as trivalent, with their 4f electrons held in the core, so those moments and levels are left out. Their PAW files are pslibrary's, regenerated with an added f projector that was set by agreement with VASP.", "Sm's empty 4f level may really lie below the conduction band, and narrow the gap.", "r²SCAN+U can choose the wrong magnetic order, or give one to a crystal that really has none.", "With a U, an order of the d orbitals can distort a crystal far more than it really does."], "caution": "Some of these results are doubtful; see the notes after them.", "values": {"electron_mass_mₑ": 4.1, "electron_masses_by_direction_mₑ": {"along a": 2.2, "along b": 7.3, "along c": 7.5}, "electron_density_of_states_mass_mₑ": 5.5, "effective_density_of_conduction_states_at_300_K_per_cm3": 3.3e+20, "conduction_bottom_at": "near k = (0, 0.44, 0)", "distance_to_the_next_conduction_band_of_its_spin_eV": 0.21, "distance_to_the_conduction_bottom_of_the_other_spin_eV": 0.65, "hole_mass_mₑ": 5.7, "hole_masses_by_direction_mₑ": {"along a": 3.2, "along b": 9.3, "along c": 9.9}, "hole_density_of_states_mass_mₑ": 5.8, "effective_density_of_valence_states_at_300_K_per_cm3": 3.5e+20, "valence_top_at": "near k = (0.42, 0.99, 0)", "distance_to_the_next_valence_band_of_its_spin_eV": 0.01, "distance_to_the_valence_top_of_the_other_spin_eV": 2.12}, "structure": {"cell": {"a": 6.259, "b": 10.072, "c": 10.156}, "sites": [["Sm", "4a", 0, 0, 0], ["Er", "4c", 0.25, 0.25, 0.25], ["Cr", "4b", 0, 0, 0.5], ["Cr", "4d", 0.25, 0.25, 0.75], ["O", "16k", 0.0732, 0.1574, 0.8362], ["O", "16k", 0.1697, 0.0909, 0.4056]], "relaxed_in": "r²SCAN+U (U = 1 eV on Cr)", "starting_structure": "a calculated one from the Alexandria database"}, "ground_state": {"method": "r²SCAN+U", "program": "our DFT code", "energy_above_hull_meV_per_atom": 7, "magnetic_order_without_4f_moments": "ferromagnetic"}, "notes_on_the_results": {"notes": ["HSE06 puts the conduction bottom at Γ, so the electrons' masses may differ from these.", "The gap of these bands, 0.37 eV, is well under HSE06's, 1.99, but HSE06 can overstate the gaps of such compounds, so either may be the nearer.", "The real crystal may be a metal, without these band edges.", "The remaining notes are on the crystal's structure and ground state.", "The crystal's structure is within 0.1 Å of space group I-4m2.", "The crystal's relaxation began in space group I-4m2 with 12 atoms in the primitive cell, and didn't keep that symmetry.", "In our tests on oxides of tetravalent or pentavalent Cr, so narrow a gap in r²SCAN with a U was typically a quarter of HSE06's. So it may be several times too narrow, though the only one that we could set against measurement was too wide."], "on_the_method": {"known_error": "We have no test on magnets or on bands as narrow as its electrons' and holes', whose masses depend strongly on the functional and the U, and whose real carriers often hop as small polarons."}}, "run_times": {"this_property": ["Our DFT code, r²SCAN+U single point with band energies, 5 runs (12 atoms, 256 k-points, spin-polarised): from 14 s (bands at 74 k-points) to 53 s (bands at 282 k-points) on 16 vCPUs (Intel Xeon), summing to 2.9 min.", "Our DFT code, r²SCAN+U single point with band energies (12 atoms, 256 k-points, bands at 2 k-points, spin-polarised): 28 s on 4 vCPUs (AMD EPYC).", "BoltzTraP2, band interpolation and Boltzmann transport (12 atoms, 4 bands, 380 irreducible k-points): 5 s on 4 vCPUs (AMD EPYC).", "Together these used 49 vCPU-minutes."]}}